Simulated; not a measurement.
{"formula": "Tl2Au2P2Se6", "space_group": "C2/m", "property": "electric field gradients and quadrupole couplings", "method": {"name": "r²SCAN+rVV10", "program": "our DFT code", "known_error": "These runs use's own PAW data, which differ from the ground state's."}, "notes": ["The gradients are for atoms at rest. Vzz is the tensor's principal value of largest size. A coupling is the size of eQVzz/h, for the isotope's tabulated quadrupole moment Q (Stone, IAEA, INDC(NDS)-0833, 2021). A site's number counts its element's sites in the structure's order.", "Spin–orbit coupling is left out, which can move the gradients at and beside Tl and Au. In our tests it moved some heavy elements' by next to nothing, and Bi's in Bi₂Se₃ by over half.", "We haven't compared a gradient at Tl with measurement, so the known error doesn't cover it.", "The remaining notes are on the crystal's structure and ground state.", "Without spin–orbit coupling, a narrow gap in r²SCAN+rVV10 of a compound of Sb, Te, Hg or Tl can be too wide as well as too narrow."], "caution": "Some of these results are doubtful; see the notes after them.", "values": {"sites": {"Tl": {"Vzz_1e21_V_per_m2": 3.42, "asymmetry": 0.95}, "Au": {"Vzz_1e21_V_per_m2": -44.7, "asymmetry": 0.19, "Vzz_axis": "towards a neighbouring Se", "isotope": "197Au", "quadrupole_coupling_size_MHz": 591, "highest_NQR_line_MHz": 297}, "P": {"Vzz_1e21_V_per_m2": -1.08, "asymmetry": 0.04}, "Se1": {"Vzz_1e21_V_per_m2": 47.2, "asymmetry": 0.11}, "Se2": {"Vzz_1e21_V_per_m2": 40.2, "asymmetry": 0.96}}}, "structure": {"cell": {"a": 12.248, "b": 7.163, "c": 8.363, "beta": 121.6}, "sites": [["Tl", "4i", 0.2186, 0, 0.7731], ["Au", "4g", 0, 0.2673, 0], ["P", "4i", 0.4664, 0, 0.3463], ["Se", "4i", 0.2598, 0, 0.1826], ["Se", "8j", 0.0604, 0.2435, 0.3262]], "relaxed_in": "r²SCAN+rVV10", "starting_structure": "a measured one from the Crystallography Open Database"}, "ground_state": {"method": "r²SCAN+rVV10", "program": "our DFT code", "energy_above_hull_meV_per_atom": 0, "magnetic_order": "none"}, "repeats": [{"of": "a calculation of field gradients", "report": ["Electric field gradients at Au, by VASP in r²SCAN+rVV10, for the crystal at rest. Vzz is the tensor's principal value of largest size, in 10²¹ V/m², and η its asymmetry. C_Q is the size of eQVzz/h, for ¹⁹⁷Au, which has spin 3/2 and Q = +547 mb. Every atom is held where it was in our DFT code's calculation of the field gradients.", "Au: Vzz = −55.7 towards a neighbouring Se and η = 0.13, so ¹⁹⁷Au has C_Q = 737 MHz and its NQR line at 370 MHz.", "Vzz at other sites: Tl +3.24, P −1.07, Se1 +45.7, Se2 +39.0 (with η = 0.97, so of unsure sign).", "Spin–orbit coupling is left out, which can move the gradients at and beside Tl and Au.", "The number of sites follows from the structure, which the repeat holds, so it isn't checked.", "In our repeats of about 150 crystals, VASP's gradients of over 10²¹ V/m² at Os to Hg differed in size from those of our DFT code by a median 19%, and were the larger four times in five."]}], "notes_on_the_results": {"notes": ["By Löwdin's projections in our DFT code, Au's d orbitals hold 9.69 electrons, and dxy + dx²−y² − (dxz + dyz)/2 − dz² is +0.20, with z along the axis of Vzz. These counts move charge from anions to cations, so they compare only between sites with like neighbours, and to about 0.03 electron. A positive imbalance makes Vzz more positive, but uneven p orbitals, which aren't counted, often outweigh it.", "The gradient at Au is less sure than the known error says. Those of linear gold(I) were 11 to 38% too small, and those of square-planar gold(III) up to 1.9 mm/s off, most of all where the measured one is near zero.", "Where the asymmetry is near 1, Vzz's sign and axis say little."]}, "run_times": {"this_property": ["Our DFT code, r²SCAN+rVV10 single point with electric field gradients (12 atoms, 120 k-points): 37 s on 4 vCPUs (Intel Xeon).", "Our DFT code, r²SCAN+rVV10 single point (12 atoms, 120 k-points): 18 s on 16 vCPUs (AMD EPYC).", "Together these used 7.3 vCPU-minutes."]}}